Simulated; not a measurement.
{"formula": "V5MnRu2", "space_group": "I4/mmm", "property": "optical response and colour of a metal", "method": {"name": "r²SCAN", "program": "dft", "known_error": "In our tests on 21 metals, its reflectance near 633 nm missed the measured one by 4 percentage points in the median, but by 19 to 28 in copper, TiN and AuAl₂, and in an earlier test by 38 in VN."}, "notes": ["The spectrum is that of independent particles, without local fields or spin–orbit coupling. The free electrons' damping isn't calculated, but taken as 0.1 eV. The transitions between bands are smeared by 0.1 eV, and their lifetimes, which would smooth peaks and dips, are left out.", "A reflectance is a flat surface's at normal incidence, and the colour is that of its mirror reflection in daylight. They and ε are means over polarisations. The film is free-standing and has that mean ε, and the sunlight is AM1.5G. The sphere is far smaller than the wavelength, and a value for a range is a mean over photon energy.", "These are the figures of the magnetic order that is given, and can change much with that order. The plasma energy and colour can be far off if the moments are false.", "The lowest plasmon is taken as the first energy at which ε₁ rises through zero with an ε₂ under 2, or under 5 if that zero is sharp. The strongest peak of energy loss can lie far higher. Over 8 eV ε₁ often grazes zero, so the plasmon can be many eV wide, and another zero could have counted. Its energy hasn't been tested against measurement.", "The remaining notes are on the crystal's structure and ground state.", "r²SCAN can give a metal moments that are too large, or that the real one lacks, and can choose the wrong order."], "values": {"unscreened_plasma_energy_of_free_electrons_eV": 4.39, "least_unscreened_plasma_energy_over_polarisations_eV": 3.94, "polarisation_of_plasmon_and_onset": "across c", "lowest_plasmon_eV": 10.76, "interband_onset_eV": null, "reflectance_percent": {"450 nm": 61, "550 nm": 63, "633 nm": 64, "650 nm": 64}, "permittivity_at_633_nm": {"ε1": 5.3, "ε2": 43}, "interband_ε2": {"0.5 eV": 65, "0.75 eV": 42, "1 eV": 39, "1.25 eV": 37, "1.5 eV": 35, "2 eV": 42, "3 eV": 31, "5 eV": 12}, "colour_CIELAB": {"L*": 83, "a*": 0, "b*": 2, "C*": 2}, "sunlight_absorbed_by_an_opaque_piece_percent": 37, "daylight_through_a_10_nm_film_percent": 10, "width_of_hyperbolic_range_eV": 0.0, "absorption_of_a_small_sphere_in_water_um2_per_um3": {"400 to 700 nm": 7.6, "700 to 1350 nm": 3.1}, "mean_interband_ε2_from_800_to_2500_nm": 41}, "structure": {"cell": {"a": 4.177, "c": 11.885}, "sites": [["V", "2a", 0, 0, 0], ["V", "8g", 0, 0.5, 0.1213], ["Mn", "2b", 0, 0, 0.5], ["Ru", "4e", 0, 0, 0.2509]], "relaxed_in": "r²SCAN", "starting_structure": "a calculated one from the Alexandria database"}, "ground_state": {"method": "r²SCAN", "program": "dft", "energy_above_hull_meV_per_atom": 35, "magnetic_order": "ferrimagnetic"}, "notes_on_the_results": {"notes": ["The free electrons' plasma energy is 4.39 eV (4.6 across c and 3.9 along c). The plasmon is given for light polarised across c, where the crystal conducts best. That polarisation's ε₁ first rises through zero at 0.93 eV, but with an ε₂ of 40 that is too damped to count as a plasmon. The lowest zero that is sharp, or has little loss, is the plasmon at 10.76 eV.", "Up to 8 eV, the mean ε₂ of the transitions between bands has a local peak of 46 at 1.8 eV. For light polarised across c, the ε₂ of the transitions between bands is already over 1 at 0.3 eV, the lowest energy that is looked at, so no onset is given. A clear window, in which it stays under 1 just above the plasmon, is looked for only where the plasmon lies under 5 eV.", "The absorption of a small sphere of it in water has no strong, clear peak between 0.5 and 5 eV, but rises to 33 μm² per μm³ by 5 eV. The sphere's plasmon needs ε₁ near −3.5 and a small ε₂.", "From 2.47 eV to 2.97 eV, ε₁ is negative for one polarisation and positive for another, and that is the widest of several such stretches. But to count as hyperbolic it has to be larger in size than ε₂ in both, and no such range is 0.05 eV wide. Within that stretch it comes nearest at 2.84 eV, where ε is −1.9 + 30i across c and 1.7 + 30i along c."]}, "run_times": {"this_property": ["r²SCAN single point with independent-particle optics (8 atoms, 864 k-points, 132 bands, k·p interpolation between the k-points, spin-polarised): 4.3 min on 4 vCPUs (AMD EPYC)."]}}